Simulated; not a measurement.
{"formula": "K4U3ZrSe8", "space_group": "R-3m", "property": "band gap", "method": {"name": "HSE06, without phonons or spin–orbit coupling", "program": "dft", "known_error": "In our tests HSE06 left no gap in two magnets that are measured to have one of about 1 eV or more."}, "notes": ["The calculation keeps the crystal's symmetry, so it could miss a gap that needs orbitals or charges to order, or atoms to pair.", "The remaining notes are on the crystal's structure and ground state.", "A partly filled 5f shell has several states in r²SCAN, and a calculation can end in one that is up to 0.1 eV per atom above the lowest, with another gap and another ranking of the magnetic orders. In our tests, r²SCAN's volumes for metals with moments on uranium ran from 4% too small to 7% too large.", "DFT can miss strong correlation in the 5f bands of uranium, so the real states at the Fermi level may be quite different.", "r²SCAN+rVV10 can give a metal moments that are too large, or that the real one lacks, and can choose the wrong order."], "caution": "The crystal's structure or ground state is in some doubt; see the notes after the results.", "structure": {"cell": {"a": 8.355, "c": 22.857}, "sites": [["K", "3a", 0, 0, 0], ["K", "9e", 0.5, 0, 0], ["U", "9d", 0.5, 0, 0.5], ["Zr", "3b", 0, 0, 0.5], ["Se", "6c", 0, 0, 0.2392], ["Se", "18h", 0.1595, 0.8405, 0.5698]], "relaxed_in": "r²SCAN+rVV10", "starting_structure": "a calculated one from the Alexandria database"}, "values": {"band_gap_eV": 0.0}, "ground_state": {"method": "r²SCAN+rVV10", "program": "dft", "energy_above_hull_meV_per_atom": 19, "band_gap_eV": 0.0, "band_gap_with_spin_orbit_eV": 0.0, "magnetic_order": "antiferromagnetic", "kind_of_order_is_decided_in_this_method": false}, "notes_on_the_results": {"notes": ["The remaining notes are on the crystal's structure and ground state.", "The ground state's moments on uranium are the spins alone, without the orbital moments that spin–orbit coupling brings. The real moments on uranium, and their order, may be quite different, and in many such metals they vanish.", "The magnetic order is undecided, since the lowest states are too close to rank with confidence.", "The Zr ions lie on a symmetry axis and, by a rough count from the net moment, may have their d level partly filled, and no run started from a Jahn–Teller distortion that alternates from ion to ion. So r²SCAN+rVV10 could have missed a gap that needs such a distortion, or an order of the orbitals or charges."]}, "run_times": {"this_property": ["HSE06 single point with band energies (32 atoms, 4 k-points, bands at 6 k-points, spin-polarised): 49 min on 32 vCPUs (Intel Xeon).", "PBEsol+U single point, 3 runs (32 atoms, 4 k-points, spin-polarised): 29 s to 10 min each on 4 vCPUs (Intel Xeon), summing to 12 min.", "PBEsol+U search for the lowest filling of the orbitals (32 atoms, 4 k-points, spin-polarised, light settings): 12 min on 16 vCPUs (Intel Xeon).", "HSE06 single point with band energies, with its SCF unconverged, 6 runs (32 atoms, 4 k-points, bands at 6 k-points, spin-polarised): 4.1 to 15 min each on 32 vCPUs (Intel Xeon), summing to 45 min.", "Together these used 54 vCPU-hours."]}}